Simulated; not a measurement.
{"formula": "Pd4PtAg", "space_group": "Fddd", "property": "plasma frequency and Fermi velocity", "method": {"name": "r²SCAN", "program": "The DFT code and BoltzTraP2 26.3.1", "known_error": "In our tests on 28 metals, its plasma frequencies missed the measured ones by 13% in the median and were mostly too high, most of all in the magnets Fe and FeSn, at 1.7 and 2.6 times the measured."}, "notes": ["BoltzTraP2 interpolated the bands from 3969 irreducible k-points. The sums over the Fermi surface are at 300 K, without spin–orbit coupling. The plasma frequency is Drude's, unscreened. All electrons are taken to have one mean free path λ, which isn't calculated. Correlations that make electrons heavier are left out.", "These are the figures of the magnetic order that is given, and can change much with that order.", "The remaining notes are on the crystal's structure and ground state.", "The magnetic orders were compared without spin–orbit coupling, which is strong on Pt, and can change which is lowest."], "caution": "The crystal's structure or ground state is in some doubt; see the notes after the results.", "structure": {"origin_choice": 2, "cell": {"a": 5.61, "b": 7.85, "c": 16.711}, "sites": [["Pd", "16g", 0.125, 0.125, 0.2892], ["Pd", "16g", 0.125, 0.125, 0.4559], ["Pt", "8a", 0.125, 0.125, 0.125], ["Ag", "8b", 0.125, 0.125, 0.625]], "relaxed_in": "r²SCAN", "starting_structure": "a calculated one from the Alexandria database"}, "values": {"plasma_frequency_eV": 3.74, "rms_fermi_velocity_1e5_m_per_s": 2.95, "resistivity_times_mean_free_path_1e-16_ohm_m2": 13.0, "lowest_plasma_frequency_eV": 3.35, "highest_plasma_frequency_eV": 4.15, "resistivity_times_mean_free_path_along_best_axis_1e-16_ohm_m2": 10.5, "resistivity_times_mean_free_path_along_worst_axis_1e-16_ohm_m2": 15.4, "spin_polarisation_of_current_percent": 17}, "ground_state": {"method": "r²SCAN", "program": "dft", "energy_above_hull_meV_per_atom": 20, "magnetic_order": "ferromagnetic"}, "notes_on_the_results": {"notes": ["The plasma frequency is 4.15 eV along a, 3.67 along c and 3.35 along b, with a root mean square of 3.74.", "The resistivity times λ is 10.5 × 10⁻¹⁶ Ω m² along a, 14.3 along c and 15.4 along b, with a harmonic mean of 13.0.", "The mean plasma frequency is 2.86 eV for the majority spin and 2.40 eV for the minority spin, which add in squares. In these sums the two spins have 0.21 and 0.73 states per eV and atom, with root-mean-square velocities of 4.79 and 2.15 × 10⁵ m/s. With one relaxation time, the current's spin polarisation is 17%, in favour of the majority spin.", "The remaining notes are on the crystal's structure and ground state.", "DFT often gives a metal weak moments that the real one lacks, so this one's may not be real.", "Spin–orbit coupling takes the ground state's density of states at the Fermi level from 0.98 to 1.21 per eV per atom. So large a change may come from a sharp peak, and is then unreliable.", "Spin–orbit coupling takes the ground state's largest spin moment from 0.43 to 0.30 μB."]}, "run_times": {"this_property": ["r²SCAN single point with band energies, 25 runs (12 atoms, 495 k-points, spin-polarised): from 25 s (bands at 77 k-points) to 2.5 min (bands at 331 k-points) on 16 vCPUs, summing to 26 min.", "BoltzTraP2, band interpolation and Boltzmann transport, 4 runs (12 atoms): from 15 s (25 bands, 77 irreducible k-points) to 33 s (26 bands, 1,407 irreducible k-points) on 4 vCPUs (AMD EPYC), summing to 94 s.", "BoltzTraP2, band interpolation and Boltzmann transport (12 atoms, 26 bands, 3,969 irreducible k-points): 75 s on 32 vCPUs (Intel Xeon).", "Together these used 7.7 vCPU-hours."]}}